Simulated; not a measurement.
{"formula": "Ca4CuAg", "space_group": "C2/c", "property": "plasma frequency and Fermi velocity", "method": {"name": "r²SCAN", "program": "The DFT code and BoltzTraP2 26.3.1", "known_error": "In our tests on 28 metals, its plasma frequencies missed the measured ones by 13% in the median and were mostly too high, most of all in the magnets Fe and FeSn, at 1.7 and 2.6 times the measured."}, "notes": ["BoltzTraP2 interpolated the bands from 9680 irreducible k-points. The sums over the Fermi surface are at 300 K, without spin–orbit coupling. The plasma frequency is Drude's, unscreened. All electrons are taken to have one mean free path λ, which isn't calculated. Correlations that make electrons heavier are left out."], "values": {"plasma_frequency_eV": 3.09, "rms_fermi_velocity_1e5_m_per_s": 4.02, "resistivity_times_mean_free_path_1e-16_ohm_m2": 22.7, "lowest_plasma_frequency_eV": 2.7, "highest_plasma_frequency_eV": 3.52, "resistivity_times_mean_free_path_along_best_axis_1e-16_ohm_m2": 18.2, "resistivity_times_mean_free_path_along_worst_axis_1e-16_ohm_m2": 27.6}, "structure": {"cell": {"a": 9.465, "b": 13.861, "c": 6.764, "beta": 124}, "sites": [["Ca", "8f", 0.1242, 0.1792, 0.0971], ["Ca", "8f", 0.2024, 0.4399, 0.2713], ["Cu", "4e", 0, 0.0005, 0.25], ["Ag", "4e", 0, 0.6346, 0.25]], "relaxed_in": "r²SCAN", "starting_structure": "a calculated one from the Alexandria database"}, "ground_state": {"method": "r²SCAN", "program": "dft", "energy_above_hull_meV_per_atom": 50, "magnetic_order": "none"}, "notes_on_the_results": {"notes": ["The plasma frequency is 3.52 eV at 11° from [101], 3.00 at 11° from [10−1] and 2.70 along b, with a root mean square of 3.09. On their own k-mesh, these sums have 0.69 states per eV and atom at the Fermi level.", "The resistivity times λ is 18.2 × 10⁻¹⁶ Ω m² at 14° from [101], 24.5 at 9° from [10−1] and 27.6 along b, with a harmonic mean of 22.7."]}, "run_times": {"this_property": ["r²SCAN single point with band energies, 20 runs (12 atoms, 120 k-points): from 16 s (bands at 72 k-points) to 73 s (bands at 1,141 k-points) on 16 vCPUs (AMD EPYC), summing to 16 min.", "BoltzTraP2, band interpolation and Boltzmann transport, 4 runs (12 atoms, 7 bands): from 3 s (72 irreducible k-points) to 10 s (1,232 irreducible k-points) on 4 vCPUs (AMD EPYC), summing to 22 s.", "BoltzTraP2, band interpolation and Boltzmann transport, 2 runs (12 atoms, 7 bands): 58 s (3,422 irreducible k-points) and 4.0 min (9,680 irreducible k-points) on 32 vCPUs (AMD EPYC).", "Together these used 7.0 vCPU-hours."]}}